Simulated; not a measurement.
{"formula": "Hf2InB", "space_group": "P6_3/mmc", "property": "Bader charges", "method": {"name": "r²SCAN, with Bader's analysis of the density", "program": "our DFT code", "known_error": "In our tests on over 100 crystals, our DFT code's and VASP's mean charges of an element differed by 0.01 e in the median, and by about 0.3 e at most, in perchlorates, where our DFT code's match a calculation with all the electrons."}, "notes": ["A Bader charge is not an oxidation state: in a salt it's usually smaller, and in an alloy it also counts how the atoms share the space.", "Our own script averages the atoms' charges, and gives any maximum of the density on a bond between two like atoms of a non-metal or metalloid to those atoms.", "Electrons between the atoms, as in an electride, count as an atom's unless the density has a maximum there.", "The values leave out spin–orbit coupling."], "values": {"mean_charges_e": {"Hf": 1.56, "In": -0.9, "B": -2.23}, "mean_basin_volumes_Å3": {"Hf": 15.0, "In": 29.6, "B": 16.3}}, "structure": {"cell": {"a": 3.407, "c": 15.11}, "sites": [["Hf", "4f", "1/3", "2/3", 0.5839], ["In", "2c", "1/3", "2/3", 0.25], ["B", "2a", 0, 0, 0]], "relaxed_in": "r²SCAN", "starting_structure": "a calculated one, made by putting other elements into a structure from the Materials Project or the Crystallography Open Database and relaxing it with the learned potential PET-OMat"}, "ground_state": {"method": "r²SCAN", "program": "our DFT code", "energy_above_hull_meV_per_atom": 60, "magnetic_order": "none"}, "run_times": {"this_property": ["Our DFT code, r²SCAN single point with Bader charges (8 atoms, 900 k-points): 26 s on 4 vCPUs (AMD EPYC)."]}}